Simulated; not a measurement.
{"formula": "Cu3NbTe2S2", "space_group": "Cmm2", "property": "lattice thermal conductivity", "of": {"temperature_K": 600}, "method": {"name": "the phonons' Boltzmann equation with three-phonon, four-phonon and isotope scattering, and wave-like tunnelling between branches, on forces from r²SCAN", "program": "The DFT code, phono3py 4.13 and FourPhonon 1.3, with our own scripts for the force constants", "known_error": "In our test of r²SCAN near 300 K on 7 crystals with such strongly damped phonons, it was typically a factor of 1.4 from the measured value, and mostly too low."}, "notes": ["Te and S are ordered here on sites with like surroundings, over which a real sample may mix them at random. The conductivity is the ordered model's. Scattering by disorder is left out, so the disordered alloy's may be several times lower, above all where it mixes unlike masses.", "The conductivity is a mean over directions, for the perfect lattice as it is at 0 K, whether or not that survives to this temperature.", "The force constants were fitted to the forces in 178 randomly displaced supercells, with Born charges found by perturbation theory with r²SCAN.", "The strongest bonds set the cubic forces' share, which says little of a loosely held atom.", "The carriers' medians are weighted by the heat that each mode carries, and that of the free path needn't be the product of the other two. These medians follow whichever modes still carry the heat, so more scattering can raise them.", "Branches are counted from the lowest at each wavevector.", "The phonons' mesh has 1,386 wavevectors, and a listed mode's share of the heat is that of all its equivalent wavevectors together. The modes nearest Γ also stand for the longer waves that the mesh misses, so their shares, and those of the lowest frequencies, depend on the mesh. The four-phonon rates are sampled at random, so the lifetime and share of a mode that is scattered mostly that way can be far off.", "Tunnelling between branches is in the conductivity, and is left out of the shares of the heat and of the medians.", "An element's sites are numbered in the order in which the structure lists them.", "Wavevectors q are in the reciprocal axes of the conventional cell.", "The values leave out spin–orbit coupling.", "The remaining notes are on the crystal's structure and ground state.", "r²SCAN puts Cu's and Ag's filled d levels too high, so such a compound's gap is typically 0.6 to 1.1 eV too narrow, and can close."], "caution": "Some of these results are doubtful; see the notes after them.", "values": {"conductivity_W_per_m_K": 2.4, "conductivity_by_axis_W_per_m_K": {"a": 2.5, "b": 2.4, "c": 2.2}, "isotopically_pure_conductivity_W_per_m_K": 2.4, "conductivity_in_100_nm_grains_W_per_m_K": 1.7, "conductivity_by_axis_within_one_100_nm_grain_W_per_m_K": {"a": 1.7, "b": 1.7, "c": 1.5}, "frequency_below_which_heat_is_carried_in_100_nm_grains_cm-1": {"50%": 43, "90%": 68}, "percent_of_heat_by_the_lowest_three_branches_in_100_nm_grains": 90, "lattice_thermal_diffusivity_mm2_per_s": 1.4, "isochoric_heat_capacity_MJ_per_m3_K": 1.73, "heat_carriers": {"median_free_path_nm": 35, "median_speed_km_per_s": 1.9, "median_lifetime_ps": 18, "percent_of_heat_capacity_that_carries_half_the_heat": 1.1}, "frequency_below_which_heat_is_carried_cm-1": {"50%": 40, "90%": 62}, "percent_of_heat_by_frequency_cm-1": {"0 to 20": 14, "20 to 30": 18, "30 to 40": 17, "40 to 50": 25, "50 to 60": 14, "60 to 70": 6, "70 to 80": 3, "over 80": 3}, "percent_of_heat_by_branch": {"1": 28, "2": 32, "3": 33, "4": 3, "5": 2, "6": 0, "7 to 24": 2}, "modes_that_carry_the_most_heat": [{"branch": 3, "at": "q = (1/9, 0, 1/11)", "equivalent_wavevectors": 4, "frequency_cm-1": 26, "speed_km_per_s": 3.5, "lifetime_ps": 42, "percent_of_heat": 2.2}, {"branch": 3, "at": "q = (0, 0, 1/11)", "equivalent_wavevectors": 2, "frequency_cm-1": 20, "speed_km_per_s": 3.7, "lifetime_ps": 60, "percent_of_heat": 2.1}, {"branch": 3, "at": "q = (1/9, 0, 0)", "equivalent_wavevectors": 2, "frequency_cm-1": 20, "speed_km_per_s": 4.2, "lifetime_ps": 52, "percent_of_heat": 1.9}, {"branch": 3, "at": "q = (1/9, 1/7, 1/11)", "equivalent_wavevectors": 8, "frequency_cm-1": 32, "speed_km_per_s": 3.3, "lifetime_ps": 21, "percent_of_heat": 1.9}, {"branch": 3, "at": "q = (0, 1/7, 0)", "equivalent_wavevectors": 2, "frequency_cm-1": 21, "speed_km_per_s": 3.5, "lifetime_ps": 44, "percent_of_heat": 1.5}, {"branch": 3, "at": "q = (1/9, 1/7, 0)", "equivalent_wavevectors": 4, "frequency_cm-1": 28, "speed_km_per_s": 3.7, "lifetime_ps": 22, "percent_of_heat": 1.4}, {"branch": 2, "at": "q = (1/9, 1/7, 1/11)", "equivalent_wavevectors": 8, "frequency_cm-1": 21, "speed_km_per_s": 2.3, "lifetime_ps": 33, "percent_of_heat": 1.3}, {"branch": 1, "at": "q = (1/9, 1/7, 1/11)", "equivalent_wavevectors": 8, "frequency_cm-1": 20, "speed_km_per_s": 2.1, "lifetime_ps": 37, "percent_of_heat": 1.3}], "heat_capacity_weighted_anharmonic_linewidth_percent_of_frequency": 4.9, "that_linewidth_without_four_phonon_scattering_percent": 1.8, "cubic_forces_at_classical_thermal_displacements_percent_of_harmonic": 27, "four_phonon_percent_of_heat_carrying_phonons_scattering": 19, "tunnelling_percent_of_conductivity": 3}, "structure": {"cell": {"a": 7.96, "b": 8.292, "c": 5.693}, "sites": [["Cu", "2a", 0, 0, 0], ["Cu", "4c", 0.25, 0.25, 0.467], ["Nb", "2a", 0, 0, 0.4872], ["Te", "4d", 0.2726, 0, 0.7507], ["S", "4e", 0, 0.2266, 0.2506]], "relaxed_in": "r²SCAN", "starting_structure": "a calculated one, made by putting other elements into a structure from the Materials Project or the Crystallography Open Database and relaxing it with the learned potential PET-OMat"}, "ground_state": {"method": "r²SCAN", "program": "dft", "energy_above_hull_meV_per_atom": 15, "magnetic_order": "none"}, "notes_on_the_results": {"notes": ["The conductivity would be 27% higher without four-phonon scattering, and unchanged in the relaxation-time approximation.", "Our own correction for the longest sound waves, which phono3py's mesh samples poorly, gives 9% of the conductivity.", "The grains' walls are taken to scatter every phonon. The conductivity in grains includes 0.07 W/(m K) of tunnelling, which was calculated again with the walls' scattering added to the modes' widths. The values by axis within one grain include tunnelling.", "Tunnelling isn't calculated again for the mean values without four-phonon scattering and with one isotope of each element, but is held at 0.07 W/(m K).", "By the fitted force constants, the lowest optical mode at Γ is 71 cm⁻¹, with 53% of its kinetic energy on Te and 42% on Cu (27% on Cu2 and 15% on Cu1); and the lowest mode of the waves that double the cell, at q = (0, 0, 1/2), is 39 cm⁻¹, moving the atoms mostly along b, with 52% of its kinetic energy on Te, 30% on Cu (29% on Cu2) and 13% on Nb. Under 40 cm⁻¹ the fit can be off by tens of cm⁻¹, and can hide a weak instability. A mode can be low because its atoms are heavy, so these shares needn't show which atom is held most loosely.", "At 600 K its phonons are strongly damped. Heat then also shifts their frequencies, which is left out, and can change the value by a third or more.", "A separate calculation of its harmonic spectrum, by frozen waves, found no imaginary mode at its own wavevectors."]}, "run_times": {"this_property": ["Drawing of randomly displaced supercells: 1 s on 4 vCPUs (AMD EPYC).", "r²SCAN single point, 62 runs: from 7 s (32 atoms, 12 k-points) to 20 s (40 atoms, 12 k-points) on 16 vCPUs (AMD EPYC), summing to 13 min.", "r²SCAN single point, 120 runs: from 12 s (24 atoms, 12 k-points) to 36 s (40 atoms, 6 k-points) on 4 vCPUs (AMD EPYC), summing to 46 min.", "r²SCAN DFPT permittivity and Born charges with their ground state (8 atoms, 96 k-points, further k-points of its own for the field's response): 24 s on 16 vCPUs (AMD EPYC).", "phono3py and FourPhonon, phonon Boltzmann transport with three-phonon scattering and randomly sampled four-phonon processes, after a fit of force constants to given forces (8 atoms, 1,386 three-phonon q-points): 4.0 min on 16 vCPUs (AMD EPYC).", "Together these used 7.7 vCPU-hours."]}}